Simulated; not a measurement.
{"formula": "LaLu0.75Rh0.25O3", "space_group": "Pnma", "property": "random alloy", "of": {"alloy": "LaLu1-xRhxO3", "x": 0.25}, "method": {"name": "r²SCAN on a special quasirandom cell of 120 atoms, at 0 K and without the entropy of mixing; the gap is HSE06's without spin–orbit coupling, self-consistent on one k-point, plus what a dense mesh adds in the end members, and with degenerate band edges averaged", "program": "The DFT code, and icet 4.0 for the arrangement", "known_error": "In our tests on 13 compounds of Ru, Rh or Os without moments, to which it gave under 2.3 eV, HSE06's gap was always wider than the measured one, by 0.35 eV on average."}, "notes": ["In our tests two codes' mixing energies differed by up to 1.3 meV per atom, which here would be 0.03 eV in the interaction parameter.", "The distances are means over each shared site's 6 nearest atoms.", "The formation energy is relative to double hcp La, hcp Lu (ferromagnetic in r²SCAN, unlike the real metal; the moments lower that metal by about 25 meV per Lu atom), fcc Rh and O₂ molecules.", "Coordinates of k are in the reciprocal axes of the conventional cell."], "caution": "Some of these results are doubtful; see the notes after them.", "structure": {"cell": {"a": 5.942, "b": 8.241, "c": 5.743}, "sites": [["La", "4c", 0.0518, 0.25, 0.4862], [{"Lu": 0.75, "Rh": 0.25}, "4a", 0, 0, 0], ["O", "4c", 0.4566, 0.25, 0.6115], ["O", "8d", 0.199, 0.5586, 0.6966]], "relaxed_in": "r²SCAN", "starting_structure": "one between the relaxed LaLuO3 and LaRhO3, both begun in the structure of LaLuO3, which is a calculated one from the Materials Project"}, "values": {"band_gap_eV": 3.34, "band_gap_with_spin_orbit_eV": null, "gap_type": null, "bowing_at_this_x_eV": null, "end_members_gaps_in_this_structure_eV": {"LaLuO3": 6.37, "LaRhO3": 2.13}, "mixing_energy_meV_per_atom": 10.9, "interaction_parameter_eV_per_shared_site": 0.292, "formation_energy_eV_per_atom": -3.424, "density_g_per_cm3": 8.12, "volume_Å3_per_atom": 14.06, "volume_above_vegards_law_percent": -0.2, "mean_nearest_neighbour_distances_Å": {"Lu–O": 2.2, "Rh–O": 2.09}}, "ground_state": {"method": "r²SCAN", "program": "dft", "energy_above_hull_meV_per_atom": 11}, "notes_on_the_results": {"notes": ["The valence top has only 18% of its weight near k = (0.38, 0, 0.35) and the conduction bottom has only 19% of its weight at Γ, unlike an end member's, so the gap counts as neither direct nor indirect. It may be narrower in a larger cell.", "The gap with spin–orbit coupling has no value, since the conduction bottom's levels lie 0.06 eV apart in this cell, and the coupling moves them differently. Taken as it stands, the coupling's change of −0.06 eV would give 3.28 eV.", "The bowing has no value, since a band edge is unlike the end members'. Taken as they stand, the gaps would give 11.49 eV.", "That figure is of the gap from near k = (0.38, 0, 0.35) to Γ, which is 6.54 eV in LaLuO3 and 2.36 in LaRhO3.", "The structure is the supercell's average, in LaLuO3's symmetry, and the atoms lie up to 0.25 Å from its sites. A learned potential took the relaxation's first steps, and DFT finished it."]}, "run_times": {"this_property": ["r²SCAN single point, 2 runs (20 atoms): 12 s (36 k-points, spin-polarised) and 17 s (144 k-points) on 4 vCPUs (AMD EPYC).", "r²SCAN relaxation (20 atoms, 36 k-points, 6 steps): 9 s on 16 vCPUs (AMD EPYC).", "r²SCAN single point with band energies (20 atoms, 36 k-points, bands at 72 k-points): 15 s on 16 vCPUs (AMD EPYC).", "r²SCAN single point with band energies (20 atoms, 36 k-points, bands at 4 k-points): 35 s on 4 vCPUs (Intel Xeon).", "The learned potential PET-MAD, first guess at the structure, which DFT may not use (20 atoms): 13 s on 4 vCPUs (Intel Xeon).", "r²SCAN single point, 7 runs (20 atoms): from 19 s (48 k-points) to 48 s (192 k-points) on 4 vCPUs, summing to 3.8 min.", "r²SCAN relaxation, 2 runs: 9 s (20 atoms, 72 k-points, 5 steps) and 3.1 min (120 atoms, 2×2×2 k-mesh, 6 steps) on 16 vCPUs (Intel Xeon).", "r²SCAN relaxation, 2 runs (20 atoms): 20 s (36 k-points, 2 steps) and 26 s (24 k-points, 6 steps) on 4 vCPUs (Intel Xeon).", "r²SCAN single point with band energies, 2 runs: 13 s (20 atoms, 96 k-points, bands at 116 k-points) and 46 s (120 atoms, 1 k-point, bands at 4 k-points) on 16 vCPUs (Intel Xeon).", "r²SCAN single point with band energies, 3 runs (20 atoms): from 11 s (6 k-points, bands at 3 k-points) to 20 s (96 k-points, bands at 5 k-points) on 4 vCPUs (Intel Xeon), summing to 42 s.", "The learned potential PET-MAD, relaxations of the shaken end members, with the choice of their supercell (120 atoms): 52 s on 4 vCPUs (Intel Xeon).", "HSE06 single point with band energies, 4 runs (20 atoms, bands at 3 k-points): from 39 s (24 k-points) to 70 s (6 k-points) on 16 vCPUs (Intel Xeon), summing to 3.5 min.", "icet and the learned potential PET-MAD, search for a special quasirandom structure, and its relaxation to start DFT from (120 atoms): 50 s on 4 vCPUs (Intel Xeon).", "r²SCAN+SOC single point with band energies, 2 runs (20 atoms, 6 k-points, bands at 3 k-points): 30 to 32 s each on 4 vCPUs (Intel Xeon).", "r²SCAN+SOC single point with band energies (120 atoms, 1 k-point, bands at 2 k-points): 4.0 min on 16 vCPUs (Intel Xeon).", "HSE06 single point with unfolded bands (120 atoms, 1 k-point, bands at 3 k-points): 56 min on 16 vCPUs (Intel Xeon).", "Together these used 19 vCPU-hours.", "Its runs, timed or not, include those on its pure end members."]}}